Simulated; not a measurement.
{"material": "amorphous SiO₂/largely crystalline HfO₂ with an oxide layer of 75% B and 25% P", "family": "dipole layers between amorphous silica and largely crystalline hafnia", "design": {"dopant": "P", "codopant": "B", "share": 75}, "added_cations_1e14_per_cm2": {"B": 5.44, "P": 1.81}, "method": "Learned potentials made this structure. NEP89 quenched the two films, and PET-MAD relaxed them, and then, with every mass set to 25 u, melted the middle of the stack at 5000 K, held it at 3200 K for 4.5 ps, cooled it to 1400 K in 9 ps and then to 100 K, and relaxed it. r²SCAN at 500 eV (PAW, Γ point, dipole correction) then relaxed it for up to 12 steps, towards 0.12 eV/Å. Atoms tagged 0 stayed where the potentials put them, and those tagged 2 moved as one body. The undoped stacks' and crystalline oxides' values were calculated beforehand in the DFT code, with the same PAW files. A threshold shift is the vacuum step of a blank, which is the same stack with a layer of HfO₂, less this stack's. In trials with P alone, no chain of bonds joined the silica to the hafnia in 3 of 16 cells. The shift of such a cell is that of two separate faces with the oxide between them, and not of a bonded gate stack.", "check_against_measurements": "This method missed its check: for six elements, differences between mean shifts were 0.32 V off, where 0.25 was allowed and predicting no change gives 0.44. That supports a large change's direction, and not its size. The other quantities are unchecked. No measured shift was compared for B. No measured shift was compared for P.", "limits": "There is no silicon channel, gate metal or fixed charge, and the layer was put at the interface by hand. The potentials have no explicit long-range electrostatics. PET-MAD's energies favour large dipoles more than r²SCAN's do, so it probably exaggerates differences between layers. The slab's free faces can set its gap. The melt's height is fixed by an assumed volume for each oxide, which the added thickness mostly repeats.", "note": "This is one small glass. Its step scatters from glass to glass by 0.6 to 1.2 V, depending on the layer, so only the mean of many is a prediction. A state's shares are as the DFT code divides it among the atoms, and another division would give other shares.", "zero_of_the_shifts": "The blank only adds HfO₂ to HfO₂, which should shift nothing, yet its vacuum step lies 0.26 ± 0.05 V from that of the stack with no layer, for an unknown cause. So the zero of these shifts is unsure by about that much, and those from the blank were mostly more negative than the measured ones.", "threshold_shift_of_all_cells_V": {"mean": -0.31, "standard_error": 0.099, "cells": 124, "mean_from_the_stack_with_no_layer": -0.061}, "r2SCAN": {"vacuum_step_hafnia_less_silica_eV": -0.37, "slab_gap_eV": 4.145, "highest_filled_state_shares": {"O": 0.95, "Si": 0.0, "Hf": 0.05, "B": 0.0, "P": 0.0}, "lowest_empty_state_shares": {"O": 0.39, "Si": 0.0, "Hf": 0.61, "B": 0.0, "P": 0.0}, "threshold_shift_V": -1.248, "largest_force_left_eV_per_angstrom": 0.115, "dopants": {"B": {"effective_coordination_number": 2.92, "oxygen_bond_angstrom": 1.365, "share_of_its_oxygens_on_Si": 0.13, "share_of_its_oxygens_on_Hf": 0.67}, "P": {"effective_coordination_number": 3.88, "oxygen_bond_angstrom": 1.533, "share_of_its_oxygens_on_Si": 0.25, "share_of_its_oxygens_on_Hf": 0.5}}, "Si_O_Si_bridges": 44, "oxygens_on_one_Si": 8, "O_O_bonds": 0}, "structure_from_the_learned_potentials": {"cell_angstrom": [10.5, 10.5, 29.0], "elements": "O O O O O O Si Si O Si Si O Si Si O O O Si O O O O O Si O Si O O O O O O Si O O Si Si Si O Si O O O O Si O O O Si O O Si Si Si O Si O O O Si O Si O O O Si O O O Si O O O Hf O Hf O O Hf O O O O O Hf Hf O O O O O O Hf O Hf O O O O Hf O O O O O O Hf Hf Hf Hf O O Hf O O O Hf Hf O O O Hf O O O Hf Hf Hf O Hf O O O Hf Hf O O Hf O O O O O Hf B P O B B O O O P O O O B O O B O B O O O O", "tags": "0100101101011100000011111000011001011101100101010000111000100011111111112112211222121222121121121111222111121211222221222121222221211211121121111111111111111111111111", "positions_angstrom": [[6.141, 8.973, 7.347], [8.769, 5.062, 12.691], [9.391, 1.949, 9.107], [10.166, 5.298, 6.301], [1.114, 7.657, 9.799], [6.963, 2.756, 8.46], [8.355, 3.191, 9.189], [1.131, 8.968, 12.88], [1.742, 6.793, 5.529], [4.95, 9.006, 10.418], [8.683, 5.002, 6.907], [8.687, 0.276, 11.143], [8.957, 3.524, 13.242], [2.725, 0.247, 11.317], [5.403, 3.307, 6.502], [3.148, 7.397, 7.706], [1.824, 9.548, 8.03], [3.17, 6.574, 6.301], [3.683, 3.306, 8.48], [4.172, 9.455, 9.096], [6.453, 9.369, 10.856], [6.367, 1.041, 12.26], [10.122, 5.756, 10.683], [2.95, 2.746, 9.866], [5.094, 7.45, 10.044], [0.199, 6.823, 6.051], [8.494, 9.266, 6.623], [4.538, 7.1, 5.573], [6.724, 8.22, 5.052], [5.113, 5.299, 11.162], [1.385, 3.032, 10.417], [7.877, 6.436, 6.686], [0.592, 8.653, 8.617], [3.016, 1.12, 9.962], [10.077, 9.801, 9.101], [9.029, 0.407, 9.569], [0.968, 6.622, 11.041], [7.306, 10.299, 11.845], [7.638, 0.006, 8.861], [8.609, 5.26, 11.067], [2.516, 8.848, 13.785], [3.407, 5.007, 6.553], [8.854, 4.558, 8.481], [2.382, 5.756, 11.299], [5.357, 8.448, 5.99], [7.709, 9.489, 13.207], [4.016, 9.436, 6.332], [2.23, 1.436, 12.398], [8.147, 7.855, 5.841], [7.968, 3.675, 6.222], [6.979, 1.038, 6.514], [7.304, 10.127, 7.335], [1.125, 2.728, 12.033], [5.788, 6.015, 9.896], [9.626, 3.353, 14.703], [4.506, 4.257, 7.468], [0.11, 7.644, 7.453], [5.345, 5.358, 8.382], [7.264, 0.923, 14.745], [3.329, 9.028, 7.781], [9.567, 7.525, 5.073], [6.842, 2.643, 6.85], [8.187, 3.709, 10.691], [7.403, 3.084, 13.417], [4.019, 9.763, 11.565], [6.399, 1.852, 13.668], [3.704, 3.36, 11.159], [0.589, 7.843, 15.826], [7.396, 6.106, 10.317], [3.692, 4.86, 11.779], [0.686, 7.478, 12.393], [1.444, 9.769, 11.467], [10.326, 3.608, 23.946], [4.201, 8.577, 18.035], [2.418, 8.04, 18.947], [10.325, 10.299, 22.421], [5.075, 9.18, 22.134], [4.862, 10.383, 18.191], [5.034, 5.518, 19.48], [5.074, 6.458, 21.934], [5.076, 3.929, 22.124], [6.823, 3.609, 23.944], [9.638, 1.857, 16.57], [8.575, 9.184, 22.128], [4.949, 1.147, 19.729], [6.825, 5.047, 22.414], [10.327, 6.415, 23.886], [10.323, 1.165, 23.898], [6.176, 5.402, 17.62], [1.574, 9.179, 22.129], [9.035, 2.754, 19.196], [3.148, 5.228, 20.33], [1.574, 7.706, 23.518], [3.254, 10.369, 20.279], [4.182, 8.392, 14.786], [8.576, 3.934, 22.132], [3.08, 9.023, 16.363], [7.641, 8.414, 19.519], [4.021, 4.669, 13.408], [7.565, 3.87, 18.664], [5.082, 1.208, 21.937], [8.575, 6.461, 21.932], [3.322, 8.855, 23.948], [5.032, 7.289, 16.503], [5.066, 7.365, 19.322], [1.161, 1.551, 19.061], [2.969, 2.556, 14.407], [1.575, 2.46, 23.523], [8.724, 6.894, 19.891], [5.074, 7.708, 23.521], [3.782, 5.211, 17.794], [8.605, 4.007, 16.73], [10.327, 5.045, 22.415], [3.325, 6.412, 23.89], [1.579, 6.456, 21.932], [10.323, 8.856, 23.945], [3.325, 10.293, 22.42], [1.242, 9.788, 15.678], [6.824, 6.415, 23.889], [6.825, 8.857, 23.947], [8.576, 1.213, 21.937], [1.433, 9.857, 19.482], [1.577, 3.926, 22.128], [6.616, 10.436, 20.286], [3.326, 3.606, 23.945], [3.326, 5.045, 22.415], [8.574, 7.711, 23.516], [5.076, 2.461, 23.519], [3.327, 1.164, 23.889], [9.679, 1.034, 18.436], [1.571, 1.206, 21.94], [7.008, 5.211, 20.171], [8.045, 10.474, 18.416], [6.825, 10.299, 22.422], [1.714, 3.116, 19.993], [10.242, 10.365, 20.285], [2.664, 3.626, 16.17], [8.575, 2.461, 23.523], [6.031, 2.754, 19.017], [3.51, 2.623, 19.916], [6.829, 1.166, 23.897], [4.79, 6.838, 13.757], [2.188, 1.012, 15.211], [1.483, 6.401, 19.845], [9.314, 2.984, 15.962], [2.502, 4.781, 17.123], [0.205, 9.756, 13.915], [9.244, 5.24, 17.013], [0.716, 6.594, 16.111], [4.91, 2.155, 14.16], [10.496, 7.745, 19.801], [0.628, 10.079, 17.613], [7.247, 9.84, 14.688], [10.209, 5.659, 16.207], [8.007, 9.155, 15.719], [5.695, 9.588, 14.639], [5.488, 5.942, 16.546], [5.253, 5.166, 15.404], [10.015, 2.659, 12.291], [7.443, 9.775, 19.389], [2.018, 6.048, 16.343], [4.734, 5.568, 14.192], [1.501, 4.531, 18.302], [0.032, 5.082, 20.338], [8.826, 5.758, 18.197], [1.716, 3.649, 13.211]]}, "structure_after_r2SCAN": {"cell_angstrom": [10.5, 10.5, 29.0], "elements": "O O O O O O Si Si O Si Si O Si Si O O O Si O O O O O Si O Si O O O O O O Si O O Si Si Si O Si O O O O Si O O O Si O O Si Si Si O Si O O O Si O Si O O O Si O O O Si O O O Hf O Hf O O Hf O O O O O Hf Hf O O O O O O Hf O Hf O O O O Hf O O O O O O Hf Hf Hf Hf O O Hf O O O Hf Hf O O O Hf O O O Hf Hf Hf O Hf O O O Hf Hf O O Hf O O O O O Hf B P O B B O O O P O O O B O O B O B O O O O", "tags": "0100101101011100000011111000011001011101100101010000111000100011111111112112211222121222121121121111222111121211222221222121222221211211121121111111111111111111111111", "positions_angstrom": [[6.141, 8.973, 7.347], [8.699, 5.146, 12.629], [9.391, 1.949, 9.107], [10.166, 5.298, 6.301], [1.126, 7.655, 9.776], [6.963, 2.756, 8.46], [8.352, 3.192, 9.189], [0.991, 9.065, 12.787], [1.742, 6.793, 5.529], [4.91, 9.016, 10.439], [8.683, 5.002, 6.907], [8.672, 0.269, 11.136], [8.921, 3.617, 13.182], [2.663, 0.272, 11.279], [5.403, 3.307, 6.502], [3.148, 7.397, 7.706], [1.824, 9.548, 8.03], [3.17, 6.574, 6.301], [3.683, 3.306, 8.48], [4.172, 9.455, 9.096], [6.41, 9.404, 10.858], [6.361, 1.107, 12.22], [10.097, 5.774, 10.636], [2.926, 2.758, 9.847], [5.054, 7.459, 10.078], [0.199, 6.823, 6.051], [8.494, 9.266, 6.623], [4.538, 7.1, 5.573], [6.724, 8.22, 5.052], [5.084, 5.288, 11.136], [1.355, 3.054, 10.356], [7.877, 6.436, 6.686], [0.592, 8.653, 8.617], [3.0, 1.135, 9.929], [10.077, 9.801, 9.101], [9.029, 0.406, 9.57], [0.931, 6.645, 11.025], [7.275, 10.337, 11.838], [7.638, 0.006, 8.861], [8.573, 5.303, 11.011], [2.365, 8.998, 13.686], [3.407, 5.007, 6.553], [8.854, 4.558, 8.481], [2.344, 5.792, 11.273], [5.357, 8.448, 5.99], [7.645, 9.525, 13.202], [4.016, 9.436, 6.332], [2.154, 1.462, 12.338], [8.147, 7.855, 5.841], [7.968, 3.675, 6.222], [6.979, 1.038, 6.514], [7.304, 10.127, 7.335], [1.078, 2.759, 11.975], [5.756, 6.032, 9.889], [9.622, 3.586, 14.627], [4.506, 4.257, 7.468], [0.11, 7.644, 7.453], [5.345, 5.358, 8.382], [7.182, 0.96, 14.722], [3.329, 9.028, 7.781], [9.567, 7.525, 5.073], [6.842, 2.643, 6.85], [8.143, 3.742, 10.671], [7.39, 3.132, 13.412], [3.956, 9.783, 11.559], [6.361, 1.916, 13.635], [3.663, 3.378, 11.144], [0.49, 8.022, 15.706], [7.366, 6.147, 10.267], [3.644, 4.886, 11.746], [0.597, 7.543, 12.337], [1.362, 9.817, 11.356], [10.146, 3.941, 23.764], [4.057, 8.859, 17.905], [2.28, 8.304, 18.804], [10.144, 10.632, 22.239], [4.894, 9.513, 21.952], [4.718, 10.674, 18.008], [4.881, 5.784, 19.339], [4.893, 6.791, 21.753], [4.895, 4.262, 21.943], [6.642, 3.942, 23.762], [9.507, 2.078, 16.446], [8.394, 9.517, 21.946], [4.778, 1.437, 19.545], [6.644, 5.38, 22.233], [10.146, 6.748, 23.704], [10.142, 1.498, 23.716], [6.058, 5.667, 17.507], [1.393, 9.512, 21.947], [8.905, 3.03, 19.057], [2.979, 5.547, 20.159], [1.393, 8.039, 23.336], [3.087, 10.654, 20.092], [4.028, 8.525, 14.669], [8.395, 4.267, 21.95], [2.945, 9.229, 16.229], [7.489, 8.719, 19.339], [3.971, 4.733, 13.37], [7.421, 4.139, 18.531], [4.902, 1.541, 21.755], [8.394, 6.794, 21.75], [3.141, 9.188, 23.766], [4.87, 7.491, 16.366], [4.933, 7.63, 19.149], [1.014, 1.776, 18.895], [2.93, 2.688, 14.353], [1.394, 2.793, 23.341], [8.572, 7.195, 19.698], [4.893, 8.041, 23.339], [3.652, 5.409, 17.654], [8.47, 4.236, 16.588], [10.146, 5.378, 22.233], [3.144, 6.745, 23.708], [1.398, 6.789, 21.75], [10.142, 9.189, 23.763], [3.144, 10.626, 22.238], [1.098, 9.969, 15.565], [6.643, 6.748, 23.707], [6.644, 9.19, 23.765], [8.395, 1.546, 21.755], [1.251, 10.087, 19.344], [1.396, 4.26, 21.946], [6.432, 10.727, 20.108], [3.145, 3.939, 23.763], [3.145, 5.378, 22.233], [8.393, 8.044, 23.335], [4.896, 2.794, 23.337], [3.146, 1.497, 23.708], [9.515, 1.293, 18.316], [1.39, 1.539, 21.758], [6.863, 5.507, 20.015], [7.846, 10.79, 18.235], [6.644, 10.632, 22.24], [1.524, 3.332, 19.858], [10.048, 10.651, 20.115], [2.587, 3.783, 16.066], [8.394, 2.794, 23.342], [5.863, 3.055, 18.865], [3.33, 2.915, 19.766], [6.648, 1.499, 23.715], [4.589, 6.959, 13.624], [2.083, 1.172, 15.109], [1.32, 6.674, 19.669], [9.223, 3.223, 15.863], [2.382, 4.962, 16.985], [0.056, 9.898, 13.778], [9.102, 5.478, 16.855], [0.61, 6.759, 15.949], [4.868, 2.235, 14.099], [10.347, 8.053, 19.637], [0.464, 10.29, 17.475], [7.115, 9.884, 14.657], [10.085, 5.856, 16.048], [7.794, 9.156, 15.713], [5.565, 9.686, 14.506], [5.383, 6.174, 16.425], [5.207, 5.363, 15.302], [9.971, 2.723, 12.243], [7.262, 10.073, 19.208], [1.908, 6.192, 16.139], [4.634, 5.706, 14.106], [1.35, 4.732, 18.131], [-0.166, 5.416, 20.152], [8.683, 6.044, 18.008], [1.685, 3.722, 13.106]]}, "run_times": ["melt and quench of 2 cells with the learned potential PET-MAD, 64 runs (166 atoms): 1,981 to 5,864 s each on 4 vCPUs (AMD EPYC, Intel Xeon).", "r²SCAN relaxation, 127 runs (166 atoms): 99 to 917 s each on 16 vCPUs (AMD EPYC, Intel Xeon).", "HSE06 single point, 4 runs (166 atoms): 399 to 1,049 s each on 16 vCPUs (AMD EPYC, Intel Xeon)."]}